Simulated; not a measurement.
{"formula": "Co3TeO6", "space_group": "C2/c", "property": "magnetic ground state among collinear orders", "method": {"name": "r²SCAN+U (U = 2.3 eV on Co)", "program": "dft", "known_error": "On oxides and halides with a U in our tests, it told rightly whether a magnet has a net moment or is an antiferromagnet in 158 of 184, missed measured ordered moments by 0.3 μB on average, and gave an order to 10 of 11 that really have none. Its competing phases and elements may have used any of our builds. Put on one zero, their energies agreed within 0.13 meV per atom in nine of ten, but about one magnetic run in fifty ended in another state."}, "notes": ["The moments are spins alone, and a site's is that within a sphere whose radius is about 0.4 of its atom's shortest bond.", "A label such as Co1 counts that element's sites, in the structure's order.", "The values with spin–orbit coupling rest on a further run, with no atom moved and the spins started along c. All the others leave it out.", "In our tests on oxides, the gap in r²SCAN with a U missed measured ones by 0.5 eV on average, and was about as often too wide as too narrow."], "caution": "Some of these results are doubtful; see the notes after them.", "values": {"magnetic_order": "antiferromagnetic", "kind_of_order_is_decided_in_this_method": true, "net_moment_μB_per_formula_unit": 0.0, "site_moments_μB": {"Co1": [2.59, -2.59], "Co2": [2.51, -2.51], "Co3": [2.53, -2.53], "Co4": [2.56, -2.56], "Co5": [2.47, -2.47], "O3": [0.03, -0.03]}, "with_spin_orbit": {"sizes_of_spin_moments_μB": {"Co": {"from": 2.47, "to": 2.59}}}, "without_it_on_the_same_k_points": {"sizes_of_spin_moments_μB": {"Co": {"from": 2.47, "to": 2.59}}}, "list_of_orders": [{"order": "the ground state's order (spins opposed in all of the Co5–Co5 pairs at 2.80 Å, none of the Co2–Co4 pairs at 2.92 Å, all of the Co2–Co2 pairs at 2.92 Å and all of the Co1–Co2 pairs at 3.29 Å)", "energy_meV_per_magnetic_atom": -9.8}, {"order": "spins opposed in all of the Co5–Co5 pairs at 2.80 Å, none of the Co2–Co4 pairs at 2.92 Å, none of the Co2–Co2 pairs at 2.92 Å and all of the Co1–Co2 pairs at 3.29 Å", "energy_meV_per_magnetic_atom": -9.0}, {"order": "spins opposed in none of the Co5–Co5 pairs at 2.80 Å, none of the Co2–Co4 pairs at 2.92 Å, all of the Co2–Co2 pairs at 2.92 Å and all of the Co1–Co2 pairs at 3.29 Å", "energy_meV_per_magnetic_atom": -8.8}, {"order": "parallel spins", "energy_meV_per_magnetic_atom": 0}]}, "structure": {"cell": {"a": 14.821, "b": 8.857, "c": 10.382, "beta": 95.03}, "sites": [["Co", "4e", 0, 0.1893, 0.25], ["Co", "8f", 0.0247, 0.3456, 0.5379], ["Co", "8f", 0.1398, 0.1446, 0.7687], ["Co", "8f", 0.1637, 0.2929, 0.0544], ["Co", "8f", 0.2038, 0.1381, 0.4261], ["Te", "4a", 0, 0, 0], ["Te", "8f", 0.1617, 0.4996, 0.3006], ["O", "8f", 0.0705, 0.015, 0.1627], ["O", "8f", 0.0728, 0.1602, 0.9336], ["O", "8f", 0.0728, 0.1646, 0.4386], ["O", "8f", 0.0808, 0.486, 0.9377], ["O", "8f", 0.0936, 0.346, 0.2027], ["O", "8f", 0.1038, 0.3422, 0.6968], ["O", "8f", 0.2271, 0.338, 0.8901], ["O", "8f", 0.2372, 0.3506, 0.3955], ["O", "8f", 0.2493, 0.4733, 0.1698]], "relaxed_in": "r²SCAN+U (U = 2.3 eV on Co)", "starting_structure": "a measured one from the Crystallography Open Database"}, "measured": ["The measured magnetic order is antiferromagnetic, at low temperature (quoted by Kim et al., Physical Review Letters, 2015).", "A real order can be non-collinear, or repeat over a longer distance than any of the few arrangements that are calculated."], "ground_state": {"method": "r²SCAN+U", "program": "dft", "energy_above_hull_meV_per_atom": 0}, "notes_on_the_results": {"notes": ["By their coarse meshes of k-points, the list's energies can be several meV off.", "Spins are opposed in all of the Co5–Co5 pairs at 2.79 Å and in none of the Co2–Co4 pairs at 2.91 Å.", "This is the lowest state found from 73 collinear starts. The list's distances and energies, per Co, are from rougher runs with fewer k-points, on the structure relaxed from parallel spins. With the two compared states relaxed and with the full k-points, this state lies 10.2 meV per Co below parallel spins. The list leaves out further states, from −8.4 up.", "The electrons with a U may settle in several states, and this is the lowest that a search found in this cell."]}}